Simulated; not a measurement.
{"reaction": "ScCl3 + H2O → ScCl2(OH) + HCl", "what": "Exchange of Cl in scandium trichloride with H2O, in the gas", "ligands": {"OH": "hydroxo"}, "about": "Each species is calculated as one uncharged molecule in vacuum, in its lowest form found, whatever its form in a real solid, liquid or vapour. Molecules are chosen to fill series, and some have never been made.", "series": ["Exchange of Cl in MCl3 with H2O, in the gas", "Exchange of X in ScX3 with H2O, in the gas"], "method": {"program": "The DFT code, in Gaussian basis sets, with all electrons and scalar relativity (X2C).", "structures": "Shapes, conformers and spins were searched with the learned potential OrbMol-v2. The lowest few of each spin were then relaxed in PBE0-D3(BJ), which also gave the harmonic vibrations. That used x2c-TZVPPall on C and H, and the energies' basis on other atoms.", "energies": "Single points on those structures, each with a search for lower electronic states, in x2c-TZVPPall (quadruple zeta from K on) with added diffuse functions, and with no counterpoise correction. Open shells are unrestricted, and so is a singlet where that lowers it. Each species has the spin that is lowest in ωB97M-V, which is the main method. ωB97M(2) is a double hybrid.", "CCSD(T)": "On restricted Hartree–Fock orbitals, in x2c-TZVPPall, plus MP2's change on going to x2c-QZVPPall with added diffuse functions. Hf to Hg instead have cc-pwCVTZ-PP and cc-pwCVQZ-PP, with core potentials. The valence is correlated, with any shells just under it, and the rest is frozen. It isn't extrapolated to a complete basis.", "thermal_terms": "An ideal gas at 1 bar, of rigid rotors with PBE0-D3(BJ)'s unscaled harmonic vibrations. The entropy of modes under about 100 cm⁻¹ is damped by Grimme's formula. Only one conformer counts, so entropies and free energies of floppy molecules are rough. All the methods share these terms, and the spin–orbit shift.", "charges_and_bond_orders": "Intrinsic charges and spin populations come from the DFT code's own form of intrinsic atomic orbitals, and bond orders are Wiberg–Mayer indices in similar orbitals.", "spin_orbit_coupling": "Only degenerate radicals' first-order lowering is counted, from their PBE0 orbitals, or for a free atom from the DFT code's built-in PBE atom."}, "check_against_measurements": "This reaction counts as unchecked, as the check had too few cases like it. On 30 measured exchange enthalpies (nearly all the mean, per ligand, of replacing all of a centre's halides, methyls or hydrides with HF or water), ωB97M-V is off by a mean of 5 kJ/mol (11%), and passes the marks that were set beforehand.", "check_of_the_search": "Of 139 random reactions that were searched again, with 2.5 times the effort and other random starts, 0 of 263 species and 2 of 32 saddles came out over 4 kJ/mol lower. The largest fall in a barrier was 41 kJ/mol (13%). The reaction enthalpies moved by a mean of 0.1 kJ/mol (0.04%). That leaves out 1 whose repeat hadn't ended.", "products_less_reactants": {"enthalpy_at_298_K_kJ_per_mol": {"ωB97M-V": 22.7, "PBE0-D3(BJ)": 29.3, "r²SCAN-D4": 27.6, "ωB97M(2)": 22.4, "CCSD(T)": 21.8}, "agreement": "The 5 values agree on its sign. They span 7 kJ/mol, or 33% of ωB97M-V's.", "its_parts_kJ_per_mol": {"ωB97M-V electronic energy": 31.6, "spin–orbit shift": 0.0, "PBE0-D3(BJ) zero-point energy": -9.3, "heating to 298 K": 0.5}, "PBE0-D3(BJ)_entropy_at_298_K_J_per_mol_K": 11, "ωB97M-V_Gibbs_energy_at_1_bar_kJ_per_mol": {"298 K": 19, "500 K": 16, "700 K": 12}, "D3(BJ)_dispersion's_part_of_PBE0's_value_kJ_per_mol": 1.6}, "barrier": {"path": "One step, in the reactant's spin, in which one molecule of the co-reactant binds to the centre, and passes a hydrogen to the leaving ligand's donor atom. No other mechanism was searched, and one may be faster. Any complex of the two reactants isn't calculated here. Where a Lewis acid meets a base such as NH3 or H2O, the barrier from their complex can be higher by 100 kJ/mol or more.", "search": "It's the lowest found in 80 tries with the learned potential OrbMol-v2, refined in ωB97M-V. It was followed downhill to both sides in ωB97M-V too.", "check_against_measurements": "This kind of step is unchecked, as the check had no such case. A check on 9 measured activation energies (of β-hydride elimination from alkyls of B, Al and Ga, and of the decay of SiH4, Si2H6 and GeH4) missed its marks, as only 5 gave a saddle in PBE0. With ωB97M-V added for such saddles, 9 of the same cases give one, and ωB97M-V is off by a mean of 10 kJ/mol (6.3%), and most on Si2H6, whose saddle lies under its products. Its changes between like molecules are 83% off, and too few are clear for a verdict.", "notes": ["PBE0-D3(BJ) gave no saddle here that could be followed down to both sides, so for this barrier the structures and vibrations of the saddle and the reactants are ωB97M-V's.", "The saddle lies below the separate reactants, which first bind to each other.", "In enthalpy the saddle lies below the separate products, so parting those takes more than this barrier."], "from_the_separate_reactants_to_the_saddle_without_tunnelling": {"enthalpy_at_298_K_kJ_per_mol": {"ωB97M-V": -28.7, "PBE0-D3(BJ)": -28.0, "r²SCAN-D4": -34.0, "ωB97M(2)": -31.7, "CCSD(T)": -35.9}, "agreement": "The 5 values agree on its sign. They span 8 kJ/mol, or 28% of ωB97M-V's.", "its_parts_kJ_per_mol": {"ωB97M-V electronic energy": -19.4, "spin–orbit shift": 0.0, "ωB97M-V zero-point energy": -5.6, "heating to 298 K": -3.7}, "ωB97M-V_entropy_at_298_K_J_per_mol_K": -131, "ωB97M-V_Gibbs_energy_at_1_bar_kJ_per_mol": {"298 K": 10, "500 K": 37, "700 K": 64}, "D3(BJ)_dispersion's_part_of_PBE0's_value_kJ_per_mol": -6.3}, "saddle_in_ωB97M-V_with_PBE0's_charges_and_orders": {"imaginary_wavenumber_cm⁻¹": 159, "breaking": [{"bond": "O–H", "length_Å": 1.672, "order": 0.15}, {"bond": "Sc–Cl", "length_Å": 2.643, "order": 0.33}], "forming": [{"bond": "Cl–H", "length_Å": 1.351, "order": 0.74}, {"bond": "Sc–O", "length_Å": 1.912, "order": 0.78}], "moving_hydrogen's_intrinsic_charge_e": 0.28, "centre's_intrinsic_charge_e": 1.31, "atoms_Å": "Sc 0.000 0.000 0.000; Cl -1.171 -1.588 -1.170; Cl -0.173 -0.013 2.288; Cl 2.528 0.078 -0.765; O 0.209 1.706 -0.837; H 1.777 1.166 -1.044; H -0.112 2.555 -1.134"}}, "rates": {"method": "Transition-state theory for this one path, with no tunnelling or recrossing, for a free precursor molecule in 100 Pa of the co-reactant. It's capped where the step or its reverse would outrun the collisions of hard spheres 5 Å across. Where the two bind by over about 90 kJ/mol, most of the precursor can be held as their complex, and reacts more slowly than this. It's the forward rate alone, in the high-pressure limit, so a small molecule at a reactor's pressure can be far slower, and a surface far faster. The rates aren't checked against measurements, and an error of 10 kJ/mol changes one 8-fold at 300 °C. The methods share their entropies, whose error can be tenfold too, and isn't in the spread.", "200 °C": {"log10_of_the_rate_per_s": {"ωB97M-V": 5.0, "PBE0-D3(BJ)": 4.3, "r²SCAN-D4": 4.5, "ωB97M(2)": 5.0, "CCSD(T)": 5.1}, "spread_across_methods_in_powers_of_ten": 0.8, "in_ωB97M-V": {"set_by": "the products' parting", "ΔH_kJ_per_mol": 24, "log10_of_the_prefactor_of_exp(−ΔH/RT)_per_s": 7.7}}, "300 °C": {"log10_of_the_rate_per_s": {"ωB97M-V": 5.5, "PBE0-D3(BJ)": 4.9, "r²SCAN-D4": 5.0, "ωB97M(2)": 5.5, "CCSD(T)": 5.5}, "spread_across_methods_in_powers_of_ten": 0.7, "in_ωB97M-V": {"set_by": "the products' parting", "ΔH_kJ_per_mol": 25, "log10_of_the_prefactor_of_exp(−ΔH/RT)_per_s": 7.7}}, "400 °C": {"log10_of_the_rate_per_s": {"ωB97M-V": 5.5, "PBE0-D3(BJ)": 5.3, "r²SCAN-D4": 5.4, "ωB97M(2)": 5.7, "CCSD(T)": 5.8}, "spread_across_methods_in_powers_of_ten": 0.6, "in_ωB97M-V": {"set_by": "the saddle", "ΔH_kJ_per_mol": -26, "log10_of_the_prefactor_of_exp(−ΔH/RT)_per_s": 3.5}}}, "species": [{"species": "ScCl3", "name": "scandium trichloride", "formula": "Cl3Sc", "spin": "singlet", "starts_relaxed": {"by the learned potential": 16, "by DFT, until clearly higher": 3}, "in_PBE0-D3(BJ)": {"bonds_to_the_centre": [{"ligand": "Cl", "count": 3, "distances_Å": {"Sc–Cl": 2.269}, "bond_order": 0.94, "relaxed_force_constant_N_per_m": 221, "ligand's_intrinsic_charge_e": -0.44}], "angles_degrees": {"Cl–Sc–Cl": [120]}, "centre's_charge_e": {"intrinsic": 1.32, "Bader": 2.01}, "dipole_moment_D": 0.01, "highest_filled_level_eV": -9.26, "orbital_gap_eV": 6.06, "zero_point_energy_kJ_per_mol": 9.4, "entropy_at_298_K_J_per_mol_K": 330, "strongest_harmonic_infrared_bands_[cm⁻¹,km/mol]": [[481, 384]], "atoms_Å": "Sc 0.000 0.000 0.000; Cl -1.474 -0.930 -1.454; Cl -0.661 0.530 2.105; Cl 2.135 0.407 -0.653"}}, {"species": "H2O", "name": "water", "formula": "H2O", "smiles": "O", "spin": "singlet"}, {"species": "ScCl2(OH)", "name": "dichloro(hydroxo)scandium", "formula": "HCl2OSc", "spin": "singlet", "starts_relaxed": {"by the learned potential": 24, "by DFT, until clearly higher": 3}, "in_PBE0-D3(BJ)": {"bonds_to_the_centre": [{"ligand": "Cl", "count": 2, "distances_Å": {"Sc–Cl": 2.296}, "bond_order": 0.86, "relaxed_force_constant_N_per_m": 204, "ligand's_intrinsic_charge_e": -0.49}, {"ligand": "OH", "count": 1, "distances_Å": {"Sc–O": 1.825}, "bond_order": 1.05, "relaxed_force_constant_N_per_m": 413, "ligand's_intrinsic_charge_e": -0.4}], "angles_degrees": {"Cl–Sc–Cl": [121], "Cl–Sc–O": [119]}, "centre's_charge_e": {"intrinsic": 1.38, "Bader": 2.06}, "dipole_moment_D": 3.02, "highest_filled_level_eV": -8.86, "orbital_gap_eV": 6.26, "zero_point_energy_kJ_per_mol": 38.8, "entropy_at_298_K_J_per_mol_K": 343, "strongest_harmonic_infrared_bands_[cm⁻¹,km/mol]": [[181, 157], [383, 163], [468, 199], [770, 255], [4002, 268]], "atoms_Å": "Sc 0.000 0.000 0.000; Cl 0.228 -2.278 0.179; Cl -0.324 1.015 -2.034; O 0.078 1.028 1.507; H 0.118 1.565 2.292"}}, {"species": "HCl", "name": "hydrogen chloride", "formula": "HCl", "smiles": "Cl", "spin": "singlet"}], "run_times": ["search over shapes, conformers and spins, with the learned potential OrbMol-v2, 4 runs (2 to 5 atoms): 9 to 40 s each on 4 vCPUs (AMD EPYC).", "PBE0-D3(BJ) relaxations and vibrations, in the DFT code, 4 runs (2 to 5 atoms): 4 to 183 s each on 4 vCPUs (AMD EPYC).", "single points in four functionals, with PBE0's charges and bond orders, in the DFT code, 7 runs (2 to 7 atoms): 8 to 62 s each on 4 vCPUs (AMD EPYC).", "CCSD(T) in a triple-zeta basis, and MP2 in a quadruple-zeta one, in the DFT code, 4 runs (4 to 7 atoms): 20 to 43 s each on 8 vCPUs (AMD EPYC, Intel Xeon).", "CCSD(T) in a triple-zeta basis, and MP2 in a quadruple-zeta one, in the DFT code, 3 runs (2 to 3 atoms): 3 to 4 s each on 4 vCPUs (AMD EPYC).", "search for the saddle point, with the learned potential OrbMol-v2, 2 runs (7 atoms): 163 to 174 s each on 4 vCPUs (AMD EPYC).", "PBE0-D3(BJ) saddle search and vibrations, in the DFT code (7 atoms): 222 s on 4 vCPUs (AMD EPYC).", "ωB97M-V saddle search, relaxations and vibrations, in the DFT code (7 atoms): 408 s on 8 vCPUs (AMD EPYC)."]}